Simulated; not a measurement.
{"material": "amorphous C₆₁H₃₉ at 1.654 g/cm³", "nominal_atomic_percent": {"C": 61.0, "H": 39.0}, "how_its_cells_were_made": "Learned potentials (NEPs) cooled 6 melts of about 139 atoms (starting temperature 4000 K) at 8.8 to 35 K/ps, at the stated density. Of several coolings of each, the amorphous one of lowest energy was annealed by the learned potential PET-MAD. The amorphous ones were 5 from NEP89. VASP, in r²SCAN+rVV10 without spin, then relaxed each glass's atoms at 0 K. Springs hindered gas molecules from forming while it was hot. The density is an input. So fast a quench leaves far more dangling bonds than a real film has, and the composition may really crystallise or unmix.", "remarks": ["Some of these results are doubtful; see the notes after them."], "cell": "Number 1 of 5. One cell's values scatter about the glass's.", "atoms_in_the_cell": {"C": 84, "H": 54}, "structure": {"method": "A learned potential's quench, last relaxed in r²SCAN+rVV10 by our DFT code.", "cubic_cell_side_angstrom": 10.22, "positions_angstrom": {"C": [[1.06, 7.72, 4.44], [2.3, 2.66, 6.38], [6.21, 7.56, 9.81], [5.91, 4.32, 1.77], [6.93, 8.32, 2.99], [8.97, 5.92, 4.66], [0.25, 1.21, 10.12], [7.93, 2.37, 5.33], [9.59, 5.29, 6.84], [6.83, 2.01, 9.37], [8.22, 3.73, 5.56], [3.93, 8.31, 9.57], [6.06, 0.83, 5.11], [3.42, 3.36, 5.68], [5.71, 10.06, 9.95], [0.89, 0.05, 9.88], [2.78, 8.91, 2.93], [10.21, 3.59, 9.7], [6.83, 2.95, 8.15], [0.5, 7.65, 8.1], [7.58, 4.6, 3.31], [8.88, 3.26, 9.24], [8.9, 10.21, 5.45], [2.83, 8.99, 5.4], [4.85, 0.31, 4.63], [2.17, 8.57, 4.27], [4.78, 7.52, 3.74], [5.28, 8.63, 9.7], [4.4, 5.93, 10.08], [1.05, 7.74, 9.5], [3.97, 4.53, 6.11], [2.97, 9.36, 9.07], [2.09, 6.66, 9.76], [8.94, 1.06, 0.12], [3.99, 7.95, 2.59], [3.1, 9.35, 7.61], [0.68, 4.76, 2.72], [1.7, 5.31, 9.91], [3.46, 6.98, 9.79], [3.94, 4.66, 0.36], [5.75, 6.24, 9.88], [1.14, 7.85, 6.88], [4.25, 2.6, 1.74], [8.25, 3.53, 8.07], [8.56, 9.46, 1.62], [4.01, 9.83, 5.57], [2.13, 2.96, 0.47], [6.14, 7.61, 3.98], [8.77, 1.35, 6.13], [1.56, 9.18, 9.59], [7.52, 7.8, 0.14], [0.39, 4.9, 9.66], [6.59, 3.73, 2.83], [8.22, 10.15, 9.55], [5.03, 5.2, 5.43], [2.6, 4.29, 0.15], [4.74, 3.84, 1.22], [6.57, 7.14, 5.28], [0.57, 7.28, 5.68], [4.12, 10.03, 6.94], [0.06, 5.66, 1.97], [2.02, 4.96, 3.32], [8.22, 4.72, 4.52], [8.22, 8.69, 2.83], [8.9, 0.55, 1.54], [1.13, 1.83, 4.29], [2.99, 2.12, 1.29], [6.15, 2.51, 3.39], [4.96, 1.92, 2.8], [6.83, 0.48, 9.12], [6.77, 1.9, 4.54], [3.35, 5.24, 7.26], [8.72, 4.2, 6.84], [5.84, 6.18, 5.99], [2.32, 8.65, 6.69], [0.0, 1.76, 6.56], [4.39, 0.72, 3.34], [8.12, 2.35, 10.14], [3.27, 0.13, 2.71], [0.95, 2.52, 5.62], [9.8, 6.17, 5.73], [0.83, 2.56, 0.04], [2.58, 0.86, 1.77], [8.14, 9.01, 0.31]], "H": [[6.4, 0.43, 6.05], [7.72, 5.47, 2.68], [2.27, 5.3, 7.13], [10.19, 2.31, 7.5], [1.87, 2.33, 3.68], [0.21, 7.61, 10.18], [9.29, 5.49, 1.57], [8.98, 8.52, 3.58], [0.62, 7.29, 3.54], [4.84, 0.49, 9.89], [9.85, 5.64, 9.44], [7.95, 9.8, 5.11], [8.93, 6.59, 3.83], [5.92, 6.22, 7.08], [2.7, 4.14, 3.09], [1.96, 5.02, 4.41], [1.62, 0.48, 1.5], [6.24, 5.3, 1.5], [7.36, 7.68, 5.79], [9.34, 9.5, 6.15], [8.8, 9.85, 8.67], [7.93, 2.82, 0.88], [3.54, 4.71, 8.19], [9.07, 1.21, 2.38], [4.56, 8.41, 1.8], [6.5, 2.46, 7.23], [3.84, 2.88, 4.8], [2.03, 8.74, 2.15], [5.96, 2.25, 9.99], [0.17, 3.83, 2.95], [0.53, 6.6, 1.71], [3.73, 6.26, 7.36], [4.81, 0.49, 7.42], [2.47, 5.88, 2.96], [2.1, 3.12, 7.35], [0.2, 1.81, 3.73], [3.55, 7.05, 2.14], [6.66, 0.24, 8.07], [2.64, 1.63, 6.59], [0.5, 0.81, 6.8], [1.46, 0.8, 4.44], [6.49, 5.46, 9.89], [9.67, 7.4, 8.05], [4.19, 7.1, 4.54], [5.19, 4.95, 4.38], [10.13, 5.49, 7.74], [9.56, 0.05, 4.59], [6.3, 8.63, 2.16], [3.29, 0.13, 9.42], [0.57, 3.53, 5.44], [6.02, 10.13, 0.79], [7.83, 7.03, 0.84], [6.12, 3.78, 8.3], [8.26, 1.17, 7.09]]}}, "density": {"method": "It's an input.", "g_per_cm3": 1.65}, "pressure": {"method": "The static pressure at that density, in r²SCAN+rVV10 by our DFT code.", "known_error": "It was within 1.5 GPa of VASP's in 19 films. It depends on the quench, and isn't a prediction of a deposited film's stress.", "gpa": 1.4}, "thermal_conductivity": {"method": "Calculated by the harmonic theory of Allen and Feldman, in r²SCAN+rVV10 without spin, by our plane-wave PAW DFT code. That relaxed the cell's atoms again at its volume, to 0.003 eV/Å, and found its force constants by perturbation theory, at 500 eV and the k-point (¼, ¼, ¼). They were interpolated to 4×4×4 wavevectors. The long-ranged forces of the Born charges are left out in this cell, where the filled and empty levels at that k-point, which may be a defect's, lie within 0.5 eV, and the levels there are smeared by 0.05 eV. A mode's diffusivity sums its couplings to the others by the heat flux, and we gave that sum's delta function a Gaussian's standard deviation of 2.5 meV, which is four spacings of the lower half of the modes. The modes have Bose–Einstein statistics, and the structure is frozen at every temperature. Anharmonicity, the long free paths of sound waves, any electrons' heat and a film's interfaces are left out.", "known_error": "It failed its check, and can read far too low. For 17 films of silicon nitride, silicon and carbon at room temperature, it gave a median 0.7 of the measured value, and 0.4 to 1.0 for eight in ten. It told them apart no better than one constant does. Hydrogenated silicon came out at a third of the measured value, and a bulk diamond-like carbon at under a tenth. Three carbon films read 0.8 to 1.5 at room temperature, and 0.4 to 0.9 at 100 K.", "at_300_k_w_per_m_k": 1.02, "along_x_y_and_z_at_300_k_w_per_m_k": [1.11, 1.23, 0.714], "by_temperature_w_per_m_k": {"100 K": 0.374, "150 K": 0.579, "200 K": 0.752, "250 K": 0.896, "300 K": 1.02, "400 K": 1.2, "500 K": 1.32, "600 K": 1.41}}, "notes_on_the_results": {"remarks": ["1 of the 6 melts ended with crystallites or stacked layers, and is left out.", "The cells together hold free molecules, which a real film might lose: 1 C3H6."]}, "run_times": ["r²SCAN+rVV10 relaxation, perturbation theory and Allen–Feldman sums in our DFT code (138 atoms): 619 s on 16 vCPUs (AMD EPYC)."]}